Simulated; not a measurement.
{"material": "amorphous Zr₀.₈Er₀.₂O₁.₉ on monolayer MoS₂", "family": "amorphous insulators on monolayer channels", "design": {"channel": "MoS2", "host": "Zr", "guest": "Er", "share": 0.2, "nitrogen": 0}, "what": "band alignment of amorphous Zr₀.₈Er₀.₂O₁.₉ and monolayer MoS₂, as the mean of 16 stacks", "method": "A stack is periodic, with one perfect trigonal prismatic sheet of 12 formula units between the two faces of a film of the insulator. The film was melted and quenched alone by the learned potential PET-MAD, with every mass set to 25 u, and four hydrogens on each face, which extra anions balance (two H₂O in an oxide). Restraints kept it within 21 Å, the anions apart, and each hydrogen on an anion near its face. That potential, with D3's dispersion, laid the sheet on the film and set the stack's height. Then r²SCAN+rVV10 relaxed its atoms for up to about eight steps at Γ, and r²SCAN at one other k-point lined up the sheet and the film's middle by the potentials at their atoms. The insulator's edges are medians over 6 cells of the glass alone, which PET-MAD quenched and r²SCAN relaxed. They are from PBE0 with 1/ε∞ of exact exchange, in one snapshot of PET-MAD's zero-point and 300 K vibrations. The sheet is cut from the 2H crystal, as r²SCAN+rVV10 relaxes that. Its edges are the free sheet's in HSE06, each moved as spin–orbit coupling moves r²SCAN's. The code is our DFT code, but for the crystal, the spin–orbit shifts and the glass's ε∞, which are VASP's. The optical permittivity is from r²SCAN in VASP.", "check_against_measurements": {"summary": "This method failed its check, against 20 barriers for holes by photoemission on MoS₂ and WS₂ of one or more layers. A change of insulator was 1.31 eV off (root mean square), where 0.5 was allowed and predicting no change gives 1.28. The values were 1.0 eV off, and the worst, one each of TiO₂ and ZnO, 2.5 eV. Three changes of channel on silica were 0.95 eV off, against 0.57. Six conduction edges by internal photoemission were from 0.4 eV too low to 1.4 eV too high. These figures are from before hydrogen was tethered to the anions in the melt. The channel's gap, which the barrier for electrons subtracts, is unchecked, as are the density, the permittivity and the bonds.", "properties": {}}, "known_limit": "Where our DFT code holds a lanthanide's 4f shell in the core, it uses pslibrary's PAW files with an added f projector. That projector was set by agreement with VASP, so a repeat in VASP isn't wholly independent.", "caveats": ["The barriers rest on the dipoles of the film's faces, which the potential and the assumed amount of hydrogen set, and the standard errors leave that out. The potential feels no long-range field, and nothing keeps a film unpolarised. So a stack's barriers are for the film's middle, between faces whose own can differ by 2 eV. An insulator that is grown on a sheet may meet it quite differently, and its screening of the sheet's gap isn't included.", "A stack has a gap if r²SCAN gives it over 0.3 eV at its one k-point. The others are averaged in, and the mean is unsound if they are the majority.", "The learned potential treated Er as Y. DFT has Er with its 4f shell in the core, so the edges leave out any 4f levels.", "By our own rule, a cell is partly crystallised if its cations' strongest Bragg peak is over half a perfect crystal's. Glassy ones have 0.15 to 0.4 of it, and some lie between.", "The hybrid's gaps of these glasses can miss those of real films by about 2 eV either way. Silica's is 9.9 eV against a measured 8.9 (Afanas'ev and Stesmans, 2000).", "The quick quench leaves defects in some films, such as molecules of water, or silicon with under four anions."], "against_photoemission": "This very pair wasn't compared. In the check's ZrO₂ on monolayer MoS₂, the barrier for holes is 1.51 eV below one group's measured value. In the check's ZrO₂ on multilayer MoS₂, the barrier for holes is 0.23 eV above one group's measured value. Those two groups' measurements conflict by about 1.7 eV, once the calculated change with thickness is allowed for. This design may miss by another amount.", "percent_of_stacks_with_a_gap": 100.0, "channel_gap_ev": 2.088, "values": {"electron_barrier_ev": 2.247, "hole_barrier_ev": 1.257, "insulator_gap_ev": 5.592, "density_g_cm3": 6.095, "optical_permittivity": 4.454}, "standard_errors_of_sampling": {"electron_barrier_ev": 0.119, "hole_barrier_ev": 0.11, "insulator_gap_ev": 0.112, "density_g_cm3": 0.067, "optical_permittivity": 0.056}, "standard_deviation_between_stacks_ev": 0.392, "with_the_glass_edges_from": {"r2scan": {"electron_barrier_ev": 1.717, "hole_barrier_ev": 0.475}, "hse06": {"electron_barrier_ev": 2.045, "hole_barrier_ev": 1.189}, "dielectric_dependent_pbe0_at_rest": {"electron_barrier_ev": 2.329, "hole_barrier_ev": 1.423}}, "partly_crystallised_but_counted_with_the_rest": {"stacks": "1 of 16", "cells_of_the_glass": "2 of 6"}, "estimate_for_four_sheets": {"how": "No such stack was calculated. Four free sheets' edges are placed by the potentials at their outermost sheet's atoms, in the monolayer's line-up. They are from a 6×6 k-mesh, which can widen the gap by about 0.1 eV.", "electron_barrier_ev": 2.255, "hole_barrier_ev": 1.797, "channel_gap_ev": 1.541}, "definitions": "The barrier for holes is the channel's valence edge less the insulator's, and that for electrons is the insulator's conduction edge less the channel's. By our own rule, the glass's valence edge passes over one filled level for every 20 anions, which in oxides usually puts it 0.2 to 0.7 eV under the highest, and with nitrogen can put it further. Its conduction edge passes over up to as many empty levels that are spread over fewer than ten atoms.", "run_times": ["r²SCAN and HSE06 on the channel in our DFT code, 2 runs (3 to 12 atoms): 8 to 30 s each on 16 vCPUs (AMD EPYC, Intel Xeon).", "melt, quench and vibrations of the glass with PET-MAD, 6 runs (87 atoms): 1,726 to 1,826 s each on 4 vCPUs (AMD EPYC).", "r²SCAN relaxation of the glass in our DFT code, 6 runs (87 atoms): 86 to 186 s each on 16 vCPUs (AMD EPYC).", "levels of the glass in our DFT code, once with HSE06 and twice with dielectric-dependent PBE0, 6 runs (87 atoms): 162 to 444 s each on 16 vCPUs (AMD EPYC, Intel Xeon).", "melt and quench of the film with PET-MAD, 16 runs (128 atoms): 2,053 to 2,733 s each on 4 vCPUs (AMD EPYC).", "relaxation of the sheet on the film with PET-MAD and D3, 16 runs (164 atoms): 289 to 742 s each on 4 vCPUs (AMD EPYC, Intel Xeon).", "r²SCAN+rVV10 relaxation of the stack in our DFT code, 16 runs (164 atoms): 76 to 183 s each on 16 vCPUs (AMD EPYC, Intel Xeon)."]}